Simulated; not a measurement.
{"formula": "CsVO3", "space_group": "Pbcm", "property": "the band gap in LAK, TASK, mTASK or HLE17, semilocal stand-ins for a hybrid", "method": {"name": "a meta-GGA made for gaps, starting from the crystal as relaxed in r²SCAN", "program": "VASP 6.6.1", "settings": {"functional": "LAK"}, "run_in": "LAK", "in_general": "Each meta-GGA is self-consistent on the ground state's structure and magnetic order, without spin–orbit coupling. Against measured gaps, our mean signed errors for s–p semiconductors and for insulators over 4.5 eV were: TASK +0.1 and −0.5 eV, mTASK +0.4 and +0.5, LAK −0.2 and −2.4, HLE17 −0.3 and −1.7, and r²SCAN −0.6 and −2.5. All were low for oxides with empty d shells, and TASK averaged −0.7 in oxides and fluorides. VASP gives the levels, and our own scripts find the band edges. Any check in GPAW calls Libxc through a wrapper of our own for LAK and HLE17, and makes some of its PAW files afresh."}, "values": {"band_gap_in_LAK_in_eV": 3.59, "excess_of_the_least_direct_gap_over_the_band_gap_in_LAK_in_eV": 0.02}, "structure": {"cell": {"a": 5.458, "b": 12.305, "c": 5.783}, "sites": [["Cs", "4d", 0.0859, 0.0977, 0.25], ["V", "4d", 0.4494, 0.8279, 0.25], ["O", "4c", 0.4588, 0.25, 0], ["O", "4d", 0.1514, 0.8471, 0.25], ["O", "4d", 0.4102, 0.4451, 0.25]], "relaxed_in": "r²SCAN", "starting_structure": "a measured one from the Crystallography Open Database"}, "notes_on_the_results": {"notes": ["Band gap in LAK, by VASP, on the structure that r²SCAN gave: 3.59 eV, indirect, from a point near k = (0.5, 0, 0.33) to the zone-boundary point k = (0.5, 0, 0). The least direct gap is 3.61 eV, at the zone-boundary point k = (0.5, 0, 0). Here k is in the reciprocal axes of the conventional cell.", "Band gap in r²SCAN itself, by our DFT code in the ground state: 3.49 eV, indirect, from a point near k = (0.5, 0, 0.36) to the zone-boundary point k = (0.5, 0, 0)."]}, "run_times": {"this_calculation": ["VASP, LAK ground state and band-edge search (20 atoms, 24 k-points): 11 min on 16 vCPUs (Intel Xeon)."]}}